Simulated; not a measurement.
{"formula": "Ag2InAlO4", "space_group": "P-3m1", "property": "point defect", "of": {"defect": "In on Ag's site"}, "method": {"name": "r²SCAN supercell at one k-point, searched from several starting structures in PBEsol, relaxed in VASP, given its energies by single points in our DFT code, corrected for its size, and set against HSE06's band edges", "program": "VASP 6.6.1 for the supercells' structures, with our DFT code for their energies, our DFT code for the band edges and the permittivity, and pydefect 0.10.1 for the correction", "known_error": "This sort of defect wasn't checked systematically, but donors' levels deeper than 0.1 eV were 0.4 eV from measured ones on average, and anion vacancies' 0.6 eV; formation energies were 0.5 eV off for Schottky and Frenkel pairs, nearly all in halides, and a like calculation of neutral oxygen vacancies was 0.8 eV off. All those tests but the oxygen vacancies' had VASP's energies for the supercells, and not our DFT code's. The cells weren't relaxed again in our DFT code, which would usually change the energies only slightly. A capture's relaxation and emission peak are more sensitive to that."}, "notes": ["Charges from +2 to 0 were calculated, in a supercell of 96 atoms whose images lie 10.6 Å apart. There, at one mean-value k-point, away from Γ, VASP relaxed ten defect structures with PBEsol, and then, with r²SCAN, the best at each charge that the defect held. A relaxation stops, often at its first step in the second functional, once it is predicted to gain under 4 meV more in the first or 8 meV in the second, and that gain is counted. One that runs out of steps may have up to 50 meV left. The size correction (after Kumagai and Oba) uses a static permittivity of 7.8 to 10.8 by axis.", "Only the nearest neighbours are listed, so longer bonds may be left out.", "The remaining notes are on the crystal's structure and ground state.", "r²SCAN puts Cu's and Ag's filled d levels too high, so such a compound's gap is typically 0.8 to 1.5 eV too narrow, and can close."], "caution": "Some of these results are doubtful; see the notes after them.", "values": {"host_band_gap_eV": 2.04, "stable_charges": [2, 1, 0], "further_charges_may_be_stable": true, "transition_levels": [{"charges": "+2/+1", "above_valence_band_eV": 0.97, "below_conduction_band_eV": 1.07}, {"charges": "+1/0", "above_valence_band_eV": 1.35, "below_conduction_band_eV": 0.69}], "formation_energy_with_fermi_level_at_valence_band_top_eV": {"+2": 0.99, "+1": 1.97, "0": 3.32}, "formation_energy_with_fermi_level_in_mid_gap_eV": 2.99, "growth_for_these_energies": {"chemical_potentials_from_elements_at_0_K_eV": {"In": -3.59, "Ag": 0.0}, "in_equilibrium_with": ["the phases into which the crystal would decompose, in its place", "elemental Ag", "solid AgInO₂ from the Materials Project", "solid In₂O₃ from the Materials Project"]}, "unpaired_electrons": {"+2": 0, "+1": 1, "0": 0}, "capture_of_a_carrier": {"charge_before": 2, "captures": "electron", "zero_phonon_line_eV": 1.07, "relaxation_energy_eV": 0.36, "mean_phonon_energy_meV": 59, "huang_rhys_factor": 6.2, "classical_barrier_to_nonradiative_capture_eV": 0.34, "emission_peak_if_radiative_eV": 0.71, "emission_width_at_300_K_eV": 0.38}}, "structure": {"cell": {"a": 3.071, "c": 12.557}, "sites": [["Ag", "2d", "1/3", "2/3", 0.2604], ["In", "1a", 0, 0, 0], ["Al", "1b", 0, 0, 0.5], ["O", "2d", "1/3", "2/3", 0.094], ["O", "2d", "1/3", "2/3", 0.4279]], "relaxed_in": "r²SCAN", "starting_structure": "a calculated one from the Open Quantum Materials Database"}, "ground_state": {"method": "r²SCAN", "program": "our DFT code", "energy_above_hull_meV_per_atom": 96, "magnetic_order": "none"}, "notes_on_the_results": {"notes": ["Aligned by the mean electrostatic potential, HSE06's valence-band top lies 0.69 eV below r²SCAN's, and its conduction-band bottom 0.20 eV above r²SCAN's, whose gap is 1.15 eV with the supercell's settings. Unless it is said below, a deep level stays put while those edges move, so its depth changes by that edge's shift.", "The formation energies and levels are from single points in our DFT code with r²SCAN, at the same k-point, on the structures that VASP relaxed: the perfect cell's and the defect's at charges of +2, +1 and 0. The elements' energies are our DFT code's too, as the chemical potentials are. The structures, the spins, the orbitals that decide which states count and the relaxation that follows a capture are VASP's. So are r²SCAN's own gap and band edges above.", "At a charge of +2, it has 2 O at 2.02 Å, where Ag had 2 O at 2.10 Å. At a charge of +1, with one unpaired electron and 47% of the atoms' spin on one In and two O, it has 2 O at 2.11 to 2.14 Å, where Ag had 2 O at 2.10 Å. At a charge of 0, it has 2 O at 2.20 to 2.24 Å, where Ag had 2 O at 2.10 Å.", "By these energies the crystal can't form from O₂ at 1000 K and 1 bar (−1.10 eV for O), so, of the growths that its competing phases allow, the one that needs the least of that gas is taken, whether or not it is the best. These energies put the crystal 96 meV per atom above its competing phases of other formulas, so it is taken as level with them, which narrows the chemical potentials' range or fixes them.", "At a charge of +2 the defect can capture an electron from the conduction-band bottom, which frees 1.07 eV. The atoms then move, by 2.5 amu^½ Å in mass-weighted distance, and give 0.36 eV to phonons, so the emission peaks at 0.71 eV. Of that relaxation, 0.14 eV is the correction for the cell's size, mostly for the ions' polarisation beyond it. The motion and its forces are only those within the cell. By the forces that set off that motion, the phonons' mean energy is 59 meV, and so the Huang–Rhys factor is 6.2. That makes the band 0.35 eV wide at half its height in the cold, and 0.38 eV at 300 K. The two states' parabolas cross 0.34 eV up, which is the classical barrier to capture without light. Any error in HSE06's gap passes into these energies. Stiff modes rule the phonons' mean energy, so the Huang–Rhys factor is a lower bound. In our tests in GaN, this method's emission peaks were 0.15 to 0.9 eV too low.", "No run was made at a negative charge, since the search stops where PBEsol shows no level of the defect's own for more electrons, so such a state isn't ruled out.", "No growth is in equilibrium with so unstable a crystal. Its own atoms' chemical potentials are on average 0.10 eV higher than those that are used, and one element's may be many times that, which would shift the formation energies, but not the levels."]}, "run_times": {"this_property": ["Our DFT code, r²SCAN single point (8 atoms, 144 k-points): 8 s on 4 vCPUs (Intel Xeon).", "Our DFT code, HSE06 single point with band energies (8 atoms, 225 k-points, bands at 2 k-points): 27 s on 16 vCPUs (AMD EPYC).", "Our DFT code, r²SCAN single point with band energies (8 atoms, 225 k-points, bands at 4 k-points): 9 s on 4 vCPUs (Intel Xeon).", "Our DFT code, r²SCAN DFPT Γ-point phonons, permittivity and Born charges with their ground state (8 atoms, 225 k-points, further k-points of its own for the field's response): 31 s on 16 vCPUs (AMD EPYC).", "pydefect, finite-size charge corrections, 10 runs: 3 to 4 s each on 4 vCPUs (AMD EPYC), summing to 31 s.", "Our DFT code, r²SCAN single point, 4 runs (96 atoms, 1 k-point): from 40 s (charged cell) to 76 s (spin-polarised, charged cell) on 4 vCPUs (Intel Xeon), summing to 3.4 min.", "Its runs, timed or not, include those on the perfect crystal, and any on an element, but not those behind its hull of competing phases."]}}